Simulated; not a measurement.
{"formula": "Ce6PaO12", "space_group": "R-3", "property": "magnetic ground state among collinear orders", "method": {"name": "r²SCAN+U (U = 1 eV on Ce)", "program": "dft", "known_error": "On oxides and halides of Ce and uranium we have tested it on only two measured magnets, which are too few to give its error."}, "notes": ["The moments are spins alone, and a site's is that within a sphere whose radius is about 0.4 of its atom's shortest bond.", "The values with spin–orbit coupling rest on a further run, with no atom moved and the spins started along c. All the others leave it out. A small change in Ce's spin doesn't show that the coupling matters little.", "The polarisation is averaged over about 0.1 eV.", "Few compounds of Pa have been made, so a missing competing phase is likelier than usual.", "The electrons with a U may settle in several states, and this is the lowest that a search found in this cell. The moment on Ce is the spin alone, without the orbital moment, which opposes the spin and is usually larger."], "caution": "Some of these results are doubtful; see the notes after them.", "structure": {"cell": {"a": 10.377, "c": 9.755}, "sites": [["Ce", "18f", 0.0438, 0.2532, 0.6497], ["Pa", "3a", 0, 0, 0], ["O", "18f", 0.034, 0.2219, 0.3991], ["O", "18f", 0.0378, 0.2004, 0.8916]], "relaxed_in": "r²SCAN+U (U = 1 eV on Ce)", "starting_structure": "a calculated one from the Alexandria database"}, "values": {"magnetic_order": "ferromagnetic", "kind_of_order_is_decided_in_this_method": false, "net_moment_μB_per_formula_unit": 5.0, "magnetisation_T": 0.19, "site_moments_μB": {"Ce": 0.78}, "spin_polarisation_at_fermi_level_percent": 100, "whole_band_gap_of_the_insulating_spin_eV": 3.87, "with_spin_orbit": {"sizes_of_spin_moments_μB": {"Ce": 0.77}, "net_spin_moment_μB_per_formula_unit": 4.94}, "without_it_on_the_same_k_points": {"sizes_of_spin_moments_μB": {"Ce": 0.78}, "net_spin_moment_μB_per_formula_unit": 5.0}, "list_of_orders": [{"order": "parallel spins", "energy_meV_per_magnetic_atom": 0}, {"order": "spins opposed in 1/6 of the Ce–Ce pairs at 3.80 Å and 1/3 at 3.82 Å", "energy_meV_per_magnetic_atom": 1.4}, {"order": "spins opposed in 1/3 of the Ce–Ce pairs at 3.80 Å and 1/3 at 3.82 Å", "energy_meV_per_magnetic_atom": 1.6}, {"order": "spins opposed in 1/3 of the Ce–Ce pairs at 3.80 Å and 4/9 at 3.82 Å", "energy_meV_per_magnetic_atom": 1.9}, {"order": "spins opposed in all of the Ce–Ce pairs at 3.80 Å and none at 3.82 Å", "energy_meV_per_magnetic_atom": 3.3}]}, "ground_state": {"method": "r²SCAN+U", "program": "dft", "energy_above_hull_meV_per_atom": 0}, "notes_on_the_results": {"notes": ["By their coarse meshes of k-points, the list's energies can be several meV off.", "One compound that might be among its lowest competing phases, Ce₁₆O₂₇ (from the Materials Project, space group P1, with 86 atoms in its primitive cell), went uncalculated, so the energy above the hull may be too low.", "The magnetic order is undecided, since the lowest states are too close to rank with confidence. One of them has opposed spins and no net moment, and the values are for another.", "This is the lowest state found from 14 collinear starts. The list's distances and energies, per Ce, are from rougher runs with fewer k-points, on the structure relaxed from parallel spins. With the full k-points, and relaxed only where that promised a gain, the best other state lies 1.4 meV per Ce higher. The list leaves out further states, from +2.0 up.", "The ground state's Fermi level lies less than 0.1 eV below a gap of about 1.1 eV, with 1 hole between them for every 19 atoms. It is a half-metal, with its gap in the minority spin.", "The crystal comes out as a metal with its U, which suits insulators: a U favours moments, and an order of charges or orbitals that would open a gap can be missed."]}}